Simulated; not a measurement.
{"subject": "Diffusion of one W adatom on Ti(0001)", "series": ["Adatoms on Ti(0001), in which the adatom changes", "W adatoms on metals' close-packed faces, in which the substrate's metal changes"], "substrate": "The cell has Ti₆₄ and one adatom, in 11.60 × 11.60 Å at 60°, and is 22.2 Å high. It was cut from the hcp crystal (a = 2.901 Å in PBEsol, and r²SCAN+rVV10's c/a of 1.580), with close-packed rows along x, and its lowest 32 atoms are held. In PBEsol the slab's moments of over 0.3 μB are all parallel. The clean slab was relaxed in each semilocal method, also from one random shake, which found nothing lower by over 0.02 eV. No other reconstruction was tried, whatever the real face does.", "method": {"PBEsol": "Plane-wave PAW in the DFT code, with a cutoff of 420 eV (the middle of a smooth one), 3 × 3 k-points centred on Γ, Gaussian smearing of 0.15 eV extrapolated to zero, and a dipole correction. Spin is collinear, with a free moment. Each site and saddle is converged to 0.03 eV/Å on DFT's own forces, and each saddle's DFT curvature along its path is negative or nearly zero, unless a doubt says otherwise. Forces had an SCF tolerance of 1e-6 eV an atom, which is looser than the default. Each energy had the default, and the program's search for lower electronic states. In a magnetic slab that search keeps the order of the slab's moments.", "r²SCAN+rVV10": "Converged in the same way at its own lattice constant (+0.9%), with a cutoff of 450 eV. Its points began at PBEsol's, and it had no search of its own for other sites or paths.", "RPBE": "Converged in the same way at its own lattice constant (+2.3%), with a cutoff of 420 eV. Its points began at PBEsol's, and it had no search of its own for other sites or paths.", "search": "The learned potential PET-MAD-S v1.6.0, corrected to this case's 99 PBEsol points, proposed the structures. From 6 unlike places it found 1 site and traced 2 paths between sites, and 6 exchanges with one surface atom, of which DFT followed the lowest if it came within about 0.6 eV of the hops. Every energy here is DFT's, but which sites a saddle joins, and the stability of each point in other directions, rest on that corrected potential.", "left_out": "The energies have no zero-point or thermal part, and no spin–orbit coupling. The cell is neutral, and the surface has no defects but those named."}, "known_errors": ["Against 87 measured barriers on flat faces, mostly of metals, r²SCAN+rVV10's median error is 26% (0.08 eV), more often too high than too low, which misses our mark of 20%. Between cases that share an adatom or a substrate and differ by over 0.1 eV, it has the right order in 169 of 186 pairs, with a mean error of 47% of the mean difference. The measurements have errors too, and those of different laboratories sometimes differ severalfold. On the 67 that all three have, the median errors are 25% in r²SCAN+rVV10, 26% in PBEsol and 19% in RPBE.", "Against 26 measured adsorption energies of metal atoms, nearly all on metals, r²SCAN+rVV10's median error is 26% (0.53 eV; always guessing the measured median gives 15%), and it binds too strongly in 21. That misses our mark of 10%.", "A harder search from other starts, begun on another potential, was made for 24 random cases of this sort. It changed none of 31 barriers by over 0.03 eV, and 2 more had a value in only one of the searches. Rearranged structures are only met by chance, and it met one over 0.1 eV below the usual search's lowest in 1 of those cases. In one its lowest site was 1.6 eV (20%) higher.", "In 15 random cases on flat metals, two more layers with a finer k-mesh and more vacuum changed barriers by a mean of 0.01 eV (2% of their mean size) and at most 0.03 eV, and adsorption energies by a mean of 0.04 eV (1% or less of their mean size) and at most 0.14 eV. In 1 case the larger cell gave no barrier. In one more the two cells' lowest sites were unlike structures, 2.8 eV apart.", "In 11 random cases on flat metals, a wider cell changed barriers by a mean of 0.01 eV (3% of their mean size) and at most 0.07 eV, and adsorption energies by a mean of 0.04 eV (1% of their mean size) and at most 0.11 eV. In one more the two cells' lowest sites were unlike structures, 1.1 eV apart."], "meanings": "An adsorption energy is from the clean slab and the free atom, and is negative where the atom binds. A barrier for hopping is the highest saddle on the lowest route that was found from the adatom's lowest site to a copy of it, less that site's energy. A structure counts as rearranged, and not as a site, if an atom of the slab has left its place, or if the adatom lies over 2 Å below where it would touch the slab from above (by covalent radii). In an exchange the adatom takes a surface atom's place, and that atom becomes the adatom. Its barrier also counts from the lowest site.", "doubts": ["Some of these results are doubtful; see the notes after them."], "energies_eV": {"barrier for hopping, in the easiest direction": {"PBEsol": 0.18, "r²SCAN+rVV10": 0.092, "RPBE": 0.155}, "barrier for exchange with a surface atom": {"PBEsol": 0.602, "r²SCAN+rVV10": 1.117, "RPBE": 1.006}, "adsorption energy": {"PBEsol": -6.806, "r²SCAN+rVV10": -5.482, "RPBE": -5.4}, "energy after an exchange, from the adatom's lowest site": {"PBEsol": -1.517}}, "agreement_between_methods": ["The barrier for hopping spans 0.088 eV among these 3 methods, or 62% of their mean size.", "The adsorption energy spans 1.406 eV among these 3 methods, or 24% of their mean size.", "Of the easiest hop and exchange, the easiest hop is lower in PBEsol, r²SCAN+rVV10 and RPBE.", "They agree on the sign of each energy that more than one of them gives."], "rates_per_second": {"about": "At 25, 100, 250 and 400 °C, for crossing one copy of that saddle from the site that its barrier counts from, by transition-state theory with no tunnelling or recrossing. Every method takes PBEsol's prefactors, which treat the adatom alone, on a held slab, as a quantum harmonic oscillator. The prefactors haven't been checked against measurements, and an error of 0.1 eV in a barrier changes a rate 49-fold at 25 °C and 5.6-fold at 400 °C.", "hopping, in the easiest direction": {"prefactor": "1.5e12, 1.5e12, 1.5e12, 1.5e12 (from vibrations of 1.8, 2.0 and 4.6 THz at the site, and 2.3 and 4.6 THz across the saddle)", "note": "The barrier is under 3 kT from 100 °C in r²SCAN+rVV10, and from 400 °C in RPBE. The motion is then no longer by separate hops, and the rate is only a scale.", "PBEsol": "1.4e9, 5.6e9, 2.8e10, 6.8e10", "r²SCAN+rVV10": "4.2e10, 8.7e10, 2.0e11, 3.1e11", "RPBE": "3.7e9, 1.2e10, 4.9e10, 1.1e11", "fastest_over_slowest": "31, 15, 7, 4.6"}, "exchange with a surface atom": {"prefactor": "1.5e12, 1.5e12, 1.5e12, 1.5e12 (assumed to be that for hopping in the easiest direction, so these rates may be tenfold off or more)", "PBEsol": "1.0e2, 1.1e4, 2.4e6, 4.7e7", "r²SCAN+rVV10": "2.0e-7, 1.2e-3, 2.6e1, 6.6e3", "RPBE": "1.5e-5, 3.9e-2, 3.1e2, 4.5e4", "fastest_over_slowest": "5.1e8, 9.0e6, 9.1e4, 7.2e3"}}, "routes_in_PBEsol": {"barrier for hopping, in the easiest direction": "Routes of this height span the whole plane. On the corrected potential one of them has 2 moves, of 2.5 and 0.4 Å, and advances by (1.4, 2.5) Å.", "barrier for exchange with a surface atom": "On the corrected potential the Ti atom that is pushed out ends 2.3 Å from where the adatom was."}, "sites_and_saddles_in_PBEsol": {"lowest site": {"place": "0.2 Å from an fcc hollow (above no atom of the second layer)", "nearest_neighbours_A": "1 Ti at 2.38, 1 Ti at 2.39, 1 Ti at 2.47", "height_over_the_clean_slab's_outermost_atom_A": 1.54, "most_displaced_atom_of_the_slab": "Ti, by 0.30 Å", "adatom's_Hirshfeld_moment_muB_along_the_top_layer's": -0.01, "change_in_the_work_function_eV": -0.14, "atoms_around_the_adatom_A": "W 0.00 0.00 0.00; Ti 0.19 -1.58 -1.76; Ti -1.29 1.00 -1.74; Ti 1.59 0.95 -1.63; Ti -2.51 -1.42 -1.37; Ti 2.95 -1.46 -1.40; Ti 0.19 3.35 -1.41; Ti -1.30 -0.71 -3.84"}, "saddle of the hop": {"energy_over_the_lowest_site_eV": 0.18, "place": "0.8 Å from an hcp hollow (above an atom of the second layer)", "nearest_neighbours_A": "1 Ti at 2.29, 2 Ti at 2.58", "height_over_the_clean_slab's_outermost_atom_A": 1.53, "most_displaced_atom_of_the_slab": "Ti, by 0.53 Å", "adatom's_Hirshfeld_moment_muB_along_the_top_layer's": 0.0, "change_in_the_work_function_eV": -0.15, "adatom's_rough_share_of_the_motion_along_the_path": 0.54, "atoms_around_the_adatom_A": "W 0.00 0.00 0.00; Ti 0.89 -0.51 -2.04; Ti -2.07 -0.35 -1.49; Ti -0.73 1.97 -1.49; Ti -0.60 -2.71 -1.31; Ti 2.04 1.87 -1.31; Ti -0.82 0.47 -3.85; Ti 3.68 -0.41 -1.47; Ti 2.19 -2.98 -1.47"}, "saddle of the exchange": {"energy_over_the_lowest_site_eV": 0.602, "nearest_neighbours_A": "2 Ti at 2.31, 1 Ti at 2.47, 1 Ti at 2.67", "height_over_the_clean_slab's_outermost_atom_A": 0.67, "most_displaced_atom_of_the_slab": "Ti, by 0.91 Å, with its neighbours 1 W at 2.31, 1 Ti at 2.35, 1 Ti at 2.47, 1 Ti at 2.67, 1 Ti at 2.69, 1 Ti at 2.71 Å", "adatom's_Hirshfeld_moment_muB_along_the_top_layer's": 0.01, "change_in_the_work_function_eV": -0.06, "adatom's_rough_share_of_the_motion_along_the_path": 0.43, "atoms_around_the_adatom_A": "W 0.00 0.00 0.00; Ti 1.34 1.56 -1.05; Ti -0.93 -2.05 -0.53; Ti -2.27 0.72 -0.65; Ti 2.12 -1.55 -0.51; Ti 0.73 -0.81 -2.64; Ti -0.67 1.72 -2.79; Ti -0.69 3.29 -0.54; Ti -2.11 -0.93 -2.75; Ti 3.92 0.94 -0.63; Ti -3.74 -1.74 -0.55"}, "end of the exchange": {"energy_over_the_lowest_site_eV": -1.517, "nearest_neighbours_A": "1 Ti at 2.33, 1 Ti at 2.53, 2 Ti at 2.72, 2 Ti at 2.75, 2 Ti at 2.78", "height_over_the_clean_slab's_outermost_atom_A": -0.28, "most_displaced_atom_of_the_slab": "Ti, by 1.98 Å, with its neighbours 1 W at 2.33, 2 Ti at 2.75 Å", "place": "in the place of the atom that it pushed out", "adatom's_Hirshfeld_moment_muB_along_the_top_layer's": 0.02, "change_in_the_work_function_eV": -0.44, "atoms_around_the_adatom_A": "W 0.00 0.00 0.00; Ti 1.00 -0.57 2.03; Ti -1.38 0.80 -1.97; Ti 1.69 0.70 -2.02; Ti 0.23 -1.81 -2.02; Ti 1.60 2.19 0.40; Ti -1.10 -2.48 0.40; Ti -1.31 2.41 0.42; Ti -2.75 -0.07 0.42; Ti 1.63 -2.50 0.18; Ti 2.99 -0.16 0.17; Ti 0.20 3.11 -1.80; Ti -2.59 -1.73 -1.80; Ti 3.18 -1.84 -1.94"}}, "clean_surface": {"work_function_eV": {"PBEsol": 4.47, "r²SCAN+rVV10": 4.04, "RPBE": 4.0}, "top_layer's_d_band_centre_from_the_Fermi_level_eV": {"PBEsol": {"Ti": 1.05}}, "largest_Hirshfeld_moment_of_an_atom_muB": {"PBEsol": 0.77, "r²SCAN+rVV10": 1.68, "RPBE": 1.19}}, "free_atom": {"moment_muB": {"PBEsol": 6.0, "r²SCAN+rVV10": 6.0, "RPBE": 6.0}, "note": "Each is that method's lowest state, while the real atom has 4 unpaired electrons (by ASE's table)."}, "notes_on_the_results": {"doubts": ["For the lowest site, saddle of the hop, saddle of the exchange, end of the exchange and clean slab, the program warned in PBEsol that it couldn't confirm the electronic state as the lowest.", "The methods give the adatom unlike spins at its lowest site, with 0.0 μB in PBEsol, 1.3 μB in r²SCAN+rVV10 and 0.3 μB in RPBE."]}, "run_times": ["r²SCAN+rVV10 relaxation of a bulk metal in the DFT code (2 atoms): 12 s on 8 vCPUs (AMD EPYC).", "r²SCAN+rVV10 relaxation of a clean slab (64 atoms): 1,138 s on 16 vCPUs (AMD EPYC).", "PBEsol relaxation of a bulk metal in the DFT code (2 atoms): 9 s on 8 vCPUs (AMD EPYC).", "PBEsol relaxation of a clean slab, 2 runs (64 atoms): 132 to 874 s each on 16 vCPUs (AMD EPYC).", "search for sites and paths on the learned potential PET-MAD-S v1.6.0 (65 atoms): 102 s on 8 vCPUs (Intel Xeon).", "PBEsol single points that steer the search in the DFT code, 9 runs (65 atoms): 269 to 829 s each on 16 vCPUs (AMD EPYC, AMD EPYC 9755, AMD EPYC 9R45, Intel Xeon).", "search for sites and paths on the learned potential PET-MAD-S v1.6.0, corrected to the DFT points so far, 15 runs (65 atoms): 342 to 1,093 s each on 8 vCPUs (AMD EPYC, Intel Xeon).", "PBEsol points that settle a minimum, and its search for lower states, in the DFT code, 2 runs (65 atoms): 1,981 to 4,137 s each on 16 vCPUs (Intel Xeon 6975P-C, Intel Xeon Platinum 8488C).", "PBEsol points that settle a saddle, and its search for lower states, in the DFT code, 11 runs (65 atoms): 914 to 5,808 s each on 16 vCPUs (AMD EPYC, AMD EPYC 9755, Intel Xeon, Intel Xeon 6975P-C).", "PBEsol single point of a clean slab, with the search for lower states, in the DFT code (64 atoms): 888 s on 16 vCPUs (AMD EPYC).", "PBEsol states of a free atom in the DFT code (1 atoms): 13 s on 8 vCPUs (AMD EPYC).", "PBEsol single points for the adatom's vibrations in the DFT code, 2 runs (65 atoms): 637 to 787 s each on 16 vCPUs (AMD EPYC 9755).", "r²SCAN+rVV10 single point of a clean slab, with the search for lower states, in the DFT code (64 atoms): 332 s on 16 vCPUs (AMD EPYC).", "r²SCAN+rVV10 states of a free atom in the DFT code (1 atoms): 31 s on 8 vCPUs (AMD EPYC).", "r²SCAN+rVV10 points that settle a minimum, and its search for lower states, in the DFT code (65 atoms): 1,590 s on 16 vCPUs (Intel Xeon).", "r²SCAN+rVV10 points that settle a saddle, and its search for lower states, in the DFT code, 2 runs (65 atoms): 2,054 to 2,056 s each on 16 vCPUs (AMD EPYC, Intel Xeon).", "RPBE relaxation of a bulk metal in the DFT code (2 atoms): 9 s on 8 vCPUs (AMD EPYC).", "RPBE relaxation of a clean slab, 2 runs (64 atoms): 93 to 278 s each on 16 vCPUs (AMD EPYC).", "RPBE single point of a clean slab, with the search for lower states, in the DFT code (64 atoms): 273 s on 16 vCPUs (AMD EPYC).", "RPBE states of a free atom in the DFT code (1 atoms): 13 s on 8 vCPUs (AMD EPYC).", "RPBE points that settle a minimum, and its search for lower states, in the DFT code (65 atoms): 1,118 s on 16 vCPUs (AMD EPYC).", "RPBE points that settle a saddle, and its search for lower states, in the DFT code, 2 runs (65 atoms): 1,159 to 2,614 s each on 16 vCPUs (Intel Xeon).", "PBEsol points that settle a saddle, and its search for lower states, in the DFT code (65 atoms): 74 s on one H100.", "r²SCAN+rVV10 points that settle a saddle, and its search for lower states, in the DFT code (65 atoms): 97 s on one H100.", "RPBE points that settle a saddle, and its search for lower states, in the DFT code (65 atoms): 90 s on one H100."]}